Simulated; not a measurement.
{"formula": "Mn3O2(BO3)", "space_group": "Pbam", "property": "effective masses", "method": {"name": "r²SCAN+U without spin–orbit coupling or phonons, as the bare bands' conductivity masses, averaged over each edge's carriers at 300 K", "program": "The DFT code and BoltzTraP2 26.3.1"}, "notes": ["A carrier's mass is the harmonic mean over directions.", "The distance to the next band is the least at one k-point, among the states within 0.1 eV of the edge.", "The moments are held in their order, which a real crystal may have lost at 300 K. Another order, even of nearly the same energy, can halve or double a heavy mass.", "These masses can depend strongly on the U, and with the same U two codes differed by a quarter in one of our tests. Real carriers in such a crystal may hop as small polarons, which are left out.", "The remaining notes are on the crystal's structure and ground state.", "In our tests on oxides of divalent Mn or Ni, the gap in r²SCAN with a U was mostly too narrow, by up to 1.8 eV.", "r²SCAN+U can choose the wrong magnetic order, or give one to a crystal that really has none."], "caution": "Some of these results are doubtful; see the notes after them.", "structure": {"cell": {"a": 9.496, "b": 12.916, "c": 3.029}, "sites": [["Mn", "2a", 0, 0, 0], ["Mn", "2d", 0, 0.5, 0.5], ["Mn", "4g", 0.2446, 0.386, 0], ["Mn", "4h", 0.0037, 0.2263, 0.5], ["B", "4g", 0.2261, 0.6386, 0], ["O", "4g", 0.1275, 0.1392, 0], ["O", "4g", 0.153, 0.7314, 0], ["O", "4g", 0.1536, 0.5465, 0], ["O", "4h", 0.1192, 0.359, 0.5], ["O", "4h", 0.121, 0.9199, 0.5]], "relaxed_in": "r²SCAN+U (U = 1.7 eV on Mn)", "starting_structure": "a measured one from the Crystallography Open Database"}, "values": {"electron_mass_mₑ": 1.8, "electron_masses_by_direction_mₑ": {"along c": 0.69, "along a": 5.9, "along b": 14}, "electron_density_of_states_mass_mₑ": 4.3, "effective_density_of_conduction_states_at_300_K_per_cm3": 2.2e+20, "distance_to_the_next_conduction_band_of_its_spin_eV": 0.0, "hole_mass_mₑ": 11, "hole_masses_by_direction_mₑ": {"along b": 6.8, "along a": 12, "along c": 26}, "hole_density_of_states_mass_mₑ": 9.9, "effective_density_of_valence_states_at_300_K_per_cm3": 7.8e+20, "distance_to_the_next_valence_band_of_its_spin_eV": 0.0}, "ground_state": {"method": "r²SCAN+U", "program": "dft", "energy_above_hull_meV_per_atom": 0, "magnetic_order": "antiferromagnetic"}, "notes_on_the_results": {"notes": ["The gap of these bands, 0.67 eV, is well under HSE06's, 1.82, but HSE06 can overstate the gaps of such compounds, so either may be the nearer.", "The magnetic cell is twice as large as the crystal's primitive cell. That folds the bands, so the next band can be the same one, brought from another wavevector.", "The remaining notes are on the crystal's structure and ground state.", "Its volume ends 6% larger than in the measured structure from which it began, which is beyond the usual error.", "In its magnetic order, a distortion shifts atoms by up to 0.06 Å, which is averaged out in the structure that is given."], "on_the_method": {"known_error": "We have no test on magnets or on bands as narrow as its holes', whose masses depend strongly on the functional and the U, and whose real carriers often hop as small polarons."}}, "run_times": {"this_property": ["r²SCAN+U single point with band energies, 10 runs (72 atoms, 48 k-points, spin-polarised): from 1.9 min (bands at 4 k-points) to 11 min (bands at 160 k-points) on 16 vCPUs (AMD EPYC), summing to 69 min.", "BoltzTraP2, band interpolation and Boltzmann transport (72 atoms, 32 bands, 366 irreducible k-points): 10 s on 4 vCPUs (AMD EPYC).", "Together these used 18 vCPU-hours."]}}